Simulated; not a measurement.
{"formula": "Co2PdTe3", "space_group": "P2_1/m", "property": "magnetic ordering temperature, exchange couplings and magnons", "method": {"name": "r²SCAN linear response, with a classical Monte Carlo", "program": "The DFT code and UppASD 6.0.2"}, "notes": ["The spins are turned slightly, with all the electrons free to relax, and the energy is mapped on E = −Σ J e·e over pairs of unit vectors, so a positive J favours parallel spins.", "The model leaves out anisotropy, which can hold a collinear order against a small gain.", "The Curie–Weiss temperature is much rougher than an ordering temperature, and can have the wrong sign where couplings compete.", "A coupling's neighbours are the number of such pairs that an atom of its first site has, on average.", "An element's sites are numbered as they come in the structure.", "The values leave out spin–orbit coupling.", "The remaining notes are on the crystal's structure and ground state.", "r²SCAN+rVV10 can give a metal moments that are too large, or that the real one lacks, and can choose the wrong order.", "r²SCAN puts the magnetic metals Cr, Fe and Co too low in energy beside many of their compounds, so this crystal's energy above the hull may be too high."], "caution": "Some of these results are doubtful; see the notes after them.", "values": {"curie_temperature_K": null, "mean_field_temperature_K": null, "curie_weiss_temperature_K": 57, "model_keeps_the_order": false, "magnon_bandwidth_meV": null, "mean_spins_with_what_they_induce_μB": {"Co1": 1.82, "Co2": 1.95}, "chief_couplings": [{"pair": "Co1–Co1", "distance_Å": 2.5, "neighbours": 2, "spins": "parallel", "J_meV": 40.0}, {"pair": "Co1–Co1", "distance_Å": 3.75, "neighbours": 2, "spins": "parallel", "J_meV": -2.6}, {"pair": "Co1–Co1", "distance_Å": 5.87, "neighbours": 2, "spins": "parallel", "J_meV": 4.9}, {"pair": "Co2–Co2", "distance_Å": 2.7, "neighbours": 2, "spins": "parallel", "J_meV": -7.9}, {"pair": "Co2–Co2", "distance_Å": 3.75, "neighbours": 2, "spins": "parallel", "J_meV": 17.3}, {"pair": "Co2–Co2", "distance_Å": 5.95, "neighbours": 2, "spins": "parallel", "J_meV": 6.2}, {"pair": "Co2–Co2", "distance_Å": 7.46, "neighbours": 2, "spins": "parallel", "J_meV": -1.9}, {"pair": "Co1–Co2", "distance_Å": 4.13, "neighbours": 1, "spins": "opposed", "J_meV": -43.6}, {"pair": "Co1–Co2", "distance_Å": 5.58, "neighbours": 2, "spins": "opposed", "J_meV": -3.6}]}, "structure": {"cell": {"a": 7.46, "b": 3.753, "c": 9.92, "beta": 104.09}, "sites": [["Co", "2e", 0.0387, 0.25, 0.4291], ["Co", "2e", 0.5903, 0.25, 0.0888], ["Pd", "2e", 0.2287, 0.25, 0.6988], ["Te", "2e", 0.5914, 0.25, 0.836], ["Te", "2e", 0.7199, 0.25, 0.4976], ["Te", "2e", 0.9399, 0.25, 0.1684]], "relaxed_in": "r²SCAN+rVV10", "starting_structure": "a calculated one from the Alexandria database"}, "ground_state": {"method": "r²SCAN+rVV10", "program": "dft", "energy_above_hull_meV_per_atom": 133, "magnetic_order": "ferrimagnetic", "kind_of_order_is_decided_in_this_method": null}, "notes_on_the_results": {"notes": ["In this calculation it is a metal. The moment on Te1 (0.13 μB) counts as induced, and not as a spin. Induced moments are by Hirshfeld's partitioning.", "All of one atom's couplings add up to: Co1 +137, Co2 +75.5 meV. In such a sum each counts as positive where it favours this order. The model fades them out between 12 and 24 Å, and each sum is of the faded ones, though the chief couplings are given whole. In the model, parallel spins lie 45 meV per spin above this order, with the structure held.", "Cooled in UppASD, the model ends in a spiral or canted state, 9.3 meV per spin below this order. That gain is 14.9% of the cooled state's energy. In that state the Co2–Co2 pairs at 2.70 Å that are parallel in this order have a mean cosine of −0.94, and the Co2–Co2 pairs at 5.95 Å that are parallel in this order have a mean cosine of −0.94.", "In a classical Monte Carlo (UppASD) the cooled state orders at 260 K, against 489 K in mean field. Since that state isn't the collinear order that was calculated, neither of its temperatures is given as a value. Couplings from small turns may not hold so far from the calculated order, so they suggest only that turning some spins would lower it. In a ferrimagnet the Curie–Weiss temperature describes only the susceptibility far above the transition, and says little about the transition itself.", "The response is on a k-mesh of 390 points, with a smearing of 0.1 eV.", "A metal's distant couplings converge slowly. In our test on 142 metals of up to 16 atoms, by the force theorem, a k-mesh 1.5 times as fine, with the couplings faded out by 36 Å, changed the mean-field temperature by a median 1%. It changed those stiffnesses and magnon speeds that we would give as values by a median 3%, and one in ten by over 14%, and it reversed the order's stability against small turns in 9 of the metals.", "The remaining notes are on the crystal's structure and ground state.", "Whether the kind of order is decided isn't given, since it didn't pass our checks."]}, "run_times": {"this_property": ["r²SCAN single point (12 atoms, 60 k-points, spin-polarised, light settings): 44 s on 4 vCPUs (Intel Xeon).", "r²SCAN single point with exchange couplings (12 atoms, 390 k-points, spin-polarised): 8.1 min on 16 vCPUs (Intel Xeon).", "UppASD, classical Heisenberg Monte Carlo temperature scan with the model's ground state (4 spins and 1,740 couplings per cell, supercells of some thousands of spins): 13 min on 2 vCPUs (Intel Xeon).", "Together these used 2.6 vCPU-hours."]}}